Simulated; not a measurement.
{"formula": "SmNbO4", "space_group": "C2/c", "property": "the electronic and static permittivities, Born charges and optical vibrations at Γ", "method": {"name": "the dielectric response, starting from the crystal as relaxed in PBE0", "program": "our DFT code", "run_in": "PBE0", "as_run": ["Our DFT code calculated the response to a field and the vibrations at Γ by perturbation theory in PBE0, for the relaxed crystal. The force constants come from a coarser k-mesh than usual, and are corrected by the change that r²SCAN shows between the two."], "by_quantity": ["birefringence: PBE0, of the electrons alone, at long wavelengths; in size", "refractive index: PBE0, of the electrons alone, at long wavelengths"], "in_general": "Perturbation theory gives the electronic permittivity and, except in most magnets, the Born charges. Where it can't take the ground state's functional, another stands in. Harmonic vibrations give the ions' part. Against measurements, r²SCAN's electronic permittivity was typically 5% off (HSE06's 2%), at worst 31% high or 66% low, and the top frequency 3%. Across 120 crystals, r²SCAN's static permittivity was typically 4% off below 20, and 21% above. Our DFT code gives the electrons' response and force constants. A repeat uses VASP. Our own scripts take slopes where runs give only forces or Berry phases, impose symmetry and sum rules, find the modes, and apply Gonze and Lee's formulas.", "caveats": ["Our PAW files hold the 4f electrons of Sm in the core, as those of a trivalent ion, so its 4f moments and levels are left out unless a method treats that shell by name."]}, "notes": ["Our DFT code calculated the response to a field and the vibrations at Γ by perturbation theory in PBE0, for the relaxed crystal. The force constants come from a coarser k-mesh than usual, and are corrected by the change that r²SCAN shows between the two."], "values": {"electronic_permittivity": 4.18, "static_permittivity": 20.3, "refractive_index": 2.045, "birefringence": 0.098, "lowest_optical_vibration_at_Γ_in_cm⁻¹": 117, "highest_vibration_at_Γ_without_the_longitudinal_shift_in_cm⁻¹": 830, "highest_vibration_at_Γ_with_the_longitudinal_shift_in_cm⁻¹": 858}, "structure": {"cell": {"a": 7.182, "b": 11.196, "c": 5.135, "beta": 131.51}, "sites": [["Sm", "4e", 0, 0.1288, 0.25], ["Nb", "4e", 0, 0.6066, 0.25], ["O", "8f", 0.1536, 0.2927, 0.6593], ["O", "8f", 0.243, 0.467, 0.1917]], "relaxed_in": "PBE0", "starting_structure": "a calculated one from the Materials Project"}, "notes_on_the_results": {"notes": ["Electronic permittivity ε∞, with the ions held: 4.02 along b, and from 4.11 to 4.42 in the plane of a and c, with a mean of 4.18. Well below the gap and above the vibrations, the mean gives a refractive index of 2.045, and the birefringence is 0.098.", "Born charges in e, as means over directions: Sm +4.32, Nb +5.45 (principal values +4.80, +5.18 and +6.36), O1 −2.43 (principal values −4.14, −1.88 and −1.26), O2 −2.45 (principal values −3.78, −1.83 and −1.76).", "Static permittivity, with the ions free and the cell held: 12.6 along b, and from 14.4 to 34.0 in the plane of a and c, with a mean of 20.3. Of the 16.2 that the ions add to the mean, 7.73 comes from the vibration at 122 cm⁻¹ (kinetic energy 85% O and 11% Nb), 1.68 from that at 174 cm⁻¹ (74% O and 23% Sm) and 1.55 from that at 240 cm⁻¹ (91% O). The polar vibrations' mean frequency, weighted by what each adds and taken over inverse squares, is 157 cm⁻¹.", "Optical vibrations at Γ, without the longitudinal shift, run from 117 to 830 cm⁻¹, and number 33. The lowest one's kinetic energy is 48% Nb, 33% Sm and 19% O, and the highest one's 96% O. With the field that a long polar wave brings, the highest frequency in any direction is 858 cm⁻¹, and that vibration's kinetic energy is 80% O and 19% Nb."]}, "run_times": {"this_calculation": ["Our DFT code, PBE0 DFPT Γ-point phonons with their ground state (12 atoms, 36 k-points): 8.7 min on 16 vCPUs (AMD EPYC).", "Our DFT code, r²SCAN DFPT Γ-point phonons with their ground state, 2 runs (12 atoms): 83 s (36 k-points) and 2.2 min (60 k-points) on 16 vCPUs (Intel Xeon).", "Our DFT code, PBE0 single point (12 atoms, 16 k-points): 20 s on 16 vCPUs (Intel Xeon).", "Our DFT code, PBE0 DFPT permittivity and Born charges with their ground state, 2 runs (12 atoms): 2.5 min (16 k-points) and 7.2 min (75 k-points) on 16 vCPUs (AMD EPYC).", "Together these used 5.9 vCPU-hours."]}}